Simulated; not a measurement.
{"formula": "Sr2VN3", "space_group": "C2/c", "property": "point defect", "of": {"defect": "Mo on V's site"}, "method": {"name": "HSE06 supercell at one k-point, with the atoms held where r²SCAN left them after a search in PBEsol, and corrected for its size", "program": "VASP 6.6.1, with our DFT code for the band gap and the permittivities, and pydefect 0.10.1 for the correction", "known_error": "Twenty donors' levels were 0.13 eV from measured ones on average, but the eight deeper than 0.1 eV were 0.3 off and the worst 1.2."}, "notes": ["Charges from +1 to −1 were calculated, in a supercell of 72 atoms whose images lie 10.2 Å apart. There, at one mean-value k-point, away from Γ, VASP relaxed ten defect structures with PBEsol, and then, with r²SCAN, the best at each charge that the defect held. A relaxation stops, often at its first step in the second functional, once it is predicted to gain under 4 meV more in the first or 8 meV in the second, and that gain is counted. One that runs out of steps may have up to 50 meV left. The size correction (after Kumagai and Oba) uses a static permittivity of 15 to 25 by axis.", "Only the nearest neighbours are listed, so longer bonds may be left out.", "The remaining notes are on the crystal's structure and ground state.", "The gap in r²SCAN is typically 20 to 30% too narrow, by our tests."], "caution": "Some of these results are doubtful; see the notes after them.", "values": {"host_band_gap_eV": 2.54, "stable_charges": [1, 0], "further_charges_may_be_stable": true, "transition_levels": [{"charges": "+1/0", "above_valence_band_eV": 2.34, "below_conduction_band_eV": 0.19}]}, "structure": {"cell": {"a": 5.703, "b": 10.987, "c": 12.296, "beta": 90.75}, "sites": [["Sr", "8f", 0.2456, 0.1109, 0.4228], ["Sr", "8f", 0.2464, 0.1973, 0.8539], ["V", "8f", 0.2449, 0.4978, 0.3359], ["N", "4e", 0, 0.0237, 0.25], ["N", "4e", 0, 0.5516, 0.25], ["N", "8f", 0.2239, 0.3399, 0.3666], ["N", "8f", 0.2394, 0.0894, 0.0467]], "relaxed_in": "r²SCAN", "starting_structure": "a calculated one from the Materials Project"}, "ground_state": {"method": "r²SCAN", "program": "our DFT code", "energy_above_hull_meV_per_atom": 0, "magnetic_order": "none"}, "notes_on_the_results": {"notes": ["VASP then ran HSE06 on three of the defect's structures and on the perfect cell, with the atoms held. Those are the states that were stable in r²SCAN or might become so, with any other spin that lay lowest in PBEsol but that neither of the two could hold, and the hybrid hasn't tested any other charge. The valence-band top is the perfect cell's highest level, moved by r²SCAN's step from its k-point to the true top, and the gap of 2.5 eV is HSE06's by our DFT code.", "As the Fermi level rises through the gap, the defect's charge goes from +1 to 0. (+1/0) lies 2.34 eV above the valence-band top and 0.19 eV below the conduction-band bottom. No negative state was found to be stable in the gap.", "Counting from the valence-band top, the study from r²SCAN's energies, in the same gap, has (+1/0) at 2.36 eV.", "At a charge of +1, it has 4 N at 1.82 to 1.89 Å, where V had 4 N at 1.76 to 1.84 Å. At a charge of 0, with one unpaired electron and 65% of the atoms' spin on one V, it has 4 N at 1.83 to 1.88 Å, where V had 4 N at 1.76 to 1.84 Å.", "At a charge of 0, HSE06 leaves a force of 1.6 eV/Å, net of any in the perfect cell, on an atom, so that state might gain up to some tenths of an eV by relaxing.", "Where Mo has a partly filled d or f shell, its levels are less sure, since its structures and spins come from semilocal functionals, and a hybrid too can misplace such a shell. At a charge of −1 the extra electrons spread widely from each of the search's usual starting structures that settled in PBEsol, whose conduction band lies too low. So four distorted starting structures were relaxed again at a k-point where that band lies 0.28 eV higher. None gave a settled structure with those electrons localised in the gap. A DX centre isn't ruled out.", "These further numbers aren't settled. Another state at a charge of 0 isn't counted, since a carrier has a wide orbital, which in so small a cell gains too much by exchange with itself. If it is counted, then by HSE06's own states, at +1 and 0, (+1/0) lies 0.37 eV below the conduction-band bottom. The energy of so spread an electron depends on the cell. At its one k-point, the perfect crystal's lowest empty level lies 0.05 eV above the conduction-band bottom, and the electron gains up to 0.11 eV by exchange with itself.", "HSE06 often makes so wide a gap too narrow, by a few tenths of an eV or, in the widest, by over 2 eV, so levels may lie further from one edge or both than is given, and one just inside the true gap may be missed."]}, "run_times": {"this_property": ["Our DFT code, r²SCAN single point (24 atoms, 30 k-points): 16 s on 4 vCPUs (AMD EPYC).", "Our DFT code, HSE06 single point with band energies (24 atoms, 30 k-points, bands at 5 k-points): 4.6 min on 16 vCPUs (AMD EPYC).", "Our DFT code, r²SCAN single point with band energies (24 atoms, 75 k-points, bands at 4 k-points): 12 s on 16 vCPUs (AMD EPYC).", "Our DFT code, r²SCAN DFPT Γ-point phonons, permittivity and Born charges with their ground state (24 atoms, 48 k-points, further k-points of its own for the field's response): 99 s on 16 vCPUs (AMD EPYC).", "pydefect, finite-size charge corrections, 17 runs: 2 to 3 s each on 4 vCPUs (AMD EPYC), summing to 44 s.", "Its runs, timed or not, include those on the perfect crystal, and the semilocal search for the defect's structures."]}}